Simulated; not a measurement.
{"formula": "SrBiSb2", "space_group": "P4/mmm", "property": "optical response and colour of a metal", "method": {"name": "r²SCAN+rVV10", "program": "dft", "known_error": "In our tests on 21 metals, its reflectance near 633 nm missed the measured one by 4 percentage points in the median, but by 19 to 28 in copper, TiN and AuAl₂, and in an earlier test by 38 in VN."}, "notes": ["The spectrum is that of independent particles, without local fields or spin–orbit coupling. The free electrons' damping isn't calculated, but taken as 0.1 eV. The transitions between bands are smeared by 0.1 eV, and their lifetimes, which would smooth peaks and dips, are left out.", "A reflectance is a flat surface's at normal incidence, and the colour is that of its mirror reflection in daylight. They and ε are means over polarisations. The film is free-standing and has that mean ε, and the sunlight is AM1.5G. The sphere is far smaller than the wavelength, and a value for a range is a mean over photon energy.", "The lowest plasmon is taken as the first energy at which ε₁ rises through zero with an ε₂ under 2, or under 5 if that zero is sharp. The strongest peak of energy loss can lie far higher. Over 8 eV ε₁ often grazes zero, so the plasmon can be many eV wide, and another zero could have counted. Its energy hasn't been tested against measurement."], "structure": {"cell": {"a": 5.056, "c": 4.648}, "sites": [["Sr", "1a", 0, 0, 0], ["Bi", "1c", 0.5, 0.5, 0], ["Sb", "2e", 0, 0.5, 0.5]], "relaxed_in": "r²SCAN+rVV10", "starting_structure": "a calculated one from the Alexandria database"}, "values": {"unscreened_plasma_energy_of_free_electrons_eV": 7.01, "least_unscreened_plasma_energy_over_polarisations_eV": 6.63, "polarisation_of_plasmon_and_onset": "none, as they are those of the mean ε", "lowest_plasmon_eV": 13.51, "interband_onset_eV": null, "reflectance_percent": {"450 nm": 74, "550 nm": 77, "633 nm": 80, "650 nm": 80}, "permittivity_at_633_nm": {"ε1": -23, "ε2": 16}, "interband_ε2": {"0.5 eV": 75, "0.75 eV": 58, "1 eV": 49, "1.25 eV": 39, "1.5 eV": 33, "2 eV": 14, "3 eV": 6.6, "5 eV": 4.5}, "plasmonic_quality_−ε1/ε2_at_633_nm": 1.4, "colour_CIELAB": {"L*": 90, "a*": 2, "b*": 3, "C*": 3}, "sunlight_absorbed_by_an_opaque_piece_percent": 21, "daylight_through_a_10_nm_film_percent": 25, "width_of_hyperbolic_range_eV": 0.0, "absorption_of_a_small_sphere_in_water_um2_per_um3": {"400 to 700 nm": 14, "700 to 1350 nm": 2.3}, "mean_interband_ε2_from_800_to_2500_nm": 50}, "ground_state": {"method": "r²SCAN+rVV10", "program": "dft", "energy_above_hull_meV_per_atom": 129, "magnetic_order": "none"}, "notes_on_the_results": {"notes": ["The free electrons' plasma energy is 7.01 eV (7.2 across c and 6.6 along c). With the transitions between bands, the lowest plasmon lies at 13.51 eV, where the mean ε₁ rises through zero and ε₂, with the free electrons' part, is 0.46.", "Up to 8 eV, the mean ε₂ of the transitions between bands has a local peak of 5.7 at 6.1 eV. It is already over 1 at 0.3 eV, the lowest energy that is looked at, so no onset is given. A clear window, in which it stays under 1 just above the plasmon, is looked for only where the plasmon lies under 5 eV.", "At 633 nm, depending on the polarisation, it reflects 82% across c and 76% along c, a contrast of 5 points by the unrounded values.", "The absorption of a small sphere of it in water has no strong, clear peak between 0.5 and 5 eV, but rises to 106 μm² per μm³ by 5 eV. The sphere's plasmon needs ε₁ near −3.5 and a small ε₂."]}, "run_times": {"this_property": ["r²SCAN+rVV10 single point with independent-particle optics (4 atoms, 490 k-points, 245-point k-mesh for the optics, 67 bands, k·p interpolation between the k-points): 27 s on 4 vCPUs (AMD EPYC)."]}}